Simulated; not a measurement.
{"formula": "Ba2SeS", "space_group": "R3m", "property": "electric field gradients and quadrupole couplings", "method": {"name": "r²SCAN+rVV10", "program": "dft", "known_error": "In our tests on 74 crystals, 83 quadrupole couplings of various elements lay typically 10% from the measured ones, and within 25% four times in five, though small ones can be far off."}, "notes": ["The gradients are for atoms at rest. Vzz is the tensor's principal value of largest size. A coupling is the size of eQVzz/h, for the isotope's tabulated quadrupole moment Q (Stone, IAEA, INDC(NDS)-0833, 2021). A site's number counts its element's sites in the structure's order.", "The remaining notes are on the crystal's structure and ground state.", "The gap in r²SCAN+rVV10 is typically 20 to 30% too narrow, by our tests."], "caution": "The crystal's structure or ground state is in some doubt; see the notes after the results.", "structure": {"cell": {"a": 4.488, "c": 23.534}, "sites": [["Ba", "3a", 0, 0, 0], ["Ba", "3a", 0, 0, 0.1736], ["Se", "3a", 0, 0, 0.4193], ["S", "3a", 0, 0, 0.5877]], "relaxed_in": "r²SCAN+rVV10", "starting_structure": "a calculated one from the Alexandria database"}, "values": {"sites": {"Ba1": {"Vzz_1e21_V_per_m2": -1.13, "asymmetry": 0.0, "isotope": "137Ba", "quadrupole_coupling_size_MHz": 6.46, "highest_NQR_line_MHz": 3.23}, "Ba2": {"Vzz_1e21_V_per_m2": -6.15, "asymmetry": 0.0, "isotope": "137Ba", "quadrupole_coupling_size_MHz": 35.1, "highest_NQR_line_MHz": 17.6}, "Se": {"Vzz_1e21_V_per_m2": 0.86, "asymmetry": 0.0}, "S": {"Vzz_1e21_V_per_m2": -0.62, "asymmetry": 0.0, "Vzz_axis": "along c", "isotope": "33S", "quadrupole_coupling_size_MHz": 1.03, "highest_NQR_line_MHz": 0.517}}}, "ground_state": {"method": "r²SCAN+rVV10", "program": "dft", "energy_above_hull_meV_per_atom": 79, "magnetic_order": "none"}, "notes_on_the_results": {"notes": ["By Löwdin's projections, S's p orbital along the axis of Vzz holds 1.62 electrons, and the two across it 1.61 each on average. These counts move charge from anions to cations, so they compare only between sites with like neighbours, and to about 0.03 electron. In our tests an imbalance of under 0.2 electron followed the gradient poorly.", "The remaining notes are on the crystal's structure and ground state.", "Another structure of this formula, one from Alexandria in space group R-3m, lies 74 meV per atom below the crystal."]}, "run_times": {"this_property": ["r²SCAN+rVV10 single point with electric field gradients (4 atoms, 338 k-points): 26 s on 4 vCPUs (Intel Xeon).", "r²SCAN+rVV10 single point (4 atoms, 338 k-points): 27 s on 4 vCPUs (Intel Xeon).", "Together these used 3.5 vCPU-minutes."]}}